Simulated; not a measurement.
{"formula": "Cr2UTcO8", "space_group": "Cmmm", "property": "electric field gradients and quadrupole couplings", "method": {"name": "r²SCAN+U (U = 1 eV on Cr and 1 eV on uranium)", "program": "dft", "known_error": "In our tests on 74 crystals, none a known magnet or with a U, 83 quadrupole couplings lay typically 10% from the measured ones, but small ones can be far off, and in four salts with nearly degenerate d orbitals Fe's Mössbauer splittings were mostly 1.6 to 3 times too large."}, "notes": ["The gradients are for atoms at rest. Vzz is the tensor's principal value of largest size. A coupling is the size of eQVzz/h, for the isotope's tabulated quadrupole moment Q (Stone, IAEA, INDC(NDS)-0833, 2021). A site's number counts its element's sites in the structure's order.", "Spin–orbit coupling is left out, which can move the gradients at and beside U. In our tests it moved some heavy elements' by next to nothing, and Bi's in Bi₂Se₃ by over half.", "The gradients are those of the magnetic state, whose order, uneven filling of the orbitals or slight distortion can give a site a gradient or an asymmetry that the structure's symmetry forbids. Where it makes a site's atoms differ, the largest is given. An NQR line leaves out the hyperfine field of that order, which would split it.", "The remaining notes are on the crystal's structure and ground state.", "r²SCAN+U can choose the wrong magnetic order, or give one to a crystal that really has none."], "caution": "Some of these results are doubtful; see the notes after them.", "structure": {"cell": {"a": 6.515, "b": 6.729, "c": 6.127}, "sites": [["Cr", "4k", 0, 0, 0.2605], ["U", "2b", 0.5, 0, 0], ["Tc", "2c", 0.5, 0, 0.5], ["O", "4g", 0.1876, 0, 0], ["O", "4h", 0.2037, 0, 0.5], ["O", "8n", 0, 0.2916, 0.261]], "relaxed_in": "r²SCAN+U (U = 1 eV on Cr and 1 eV on uranium)", "starting_structure": "a calculated one from the Alexandria database"}, "values": {"sites": {"Cr": {"Vzz_1e21_V_per_m2": 2.18, "asymmetry": 0.79, "isotope": "53Cr", "quadrupole_coupling_size_MHz": 7.92, "highest_NQR_line_MHz": 4.36}, "U": {"Vzz_1e21_V_per_m2": null}, "Tc": {"Vzz_1e21_V_per_m2": -11.4, "asymmetry": 0.58, "isotope": "99Tc", "quadrupole_coupling_size_MHz": 35.6, "highest_NQR_line_MHz": 5.77}, "O1": {"Vzz_1e21_V_per_m2": -4.13, "asymmetry": 0.11, "Vzz_axis": "along b", "isotope": "17O", "quadrupole_coupling_size_MHz": 2.56, "highest_NQR_line_MHz": 0.765}, "O2": {"Vzz_1e21_V_per_m2": 3.11, "asymmetry": 0.58, "Vzz_axis": "along a (towards a neighbouring Tc)", "isotope": "17O", "quadrupole_coupling_size_MHz": 1.92, "highest_NQR_line_MHz": 0.546}, "O3": {"Vzz_1e21_V_per_m2": 4.86, "asymmetry": 0.99, "isotope": "17O", "quadrupole_coupling_size_MHz": 3.01, "highest_NQR_line_MHz": 0.798}}}, "ground_state": {"method": "r²SCAN+U", "program": "dft", "energy_above_hull_meV_per_atom": 68, "magnetic_order": "antiferromagnetic"}, "notes_on_the_results": {"notes": ["In 10²¹ V/m², Vzz comes out as +16.2 (asymmetry 0.57) at U. That isn't given as a value, since the f shell may be partly filled, and this calculation can't be relied on for which of its orbitals are filled.", "By Löwdin's projections, O1's p orbital along the axis of Vzz holds 1.69 electrons, and the two across it 1.58 each on average; O2's p orbital along the axis of Vzz holds 1.59 electrons, and the two across it 1.67 each on average; O3's p orbital along the axis of Vzz holds 1.56 electrons, and the two across it 1.64 each on average. These counts move charge from anions to cations, so they compare only between sites with like neighbours, and to about 0.03 electron. In our tests an imbalance of under 0.2 electron followed the gradient poorly.", "Where the asymmetry is near 1, Vzz's sign and axis say little.", "The remaining notes are on the crystal's structure and ground state.", "The electrons with a U may settle in several states, and this is the lowest that a search found in this cell.", "The crystal has moments on Tc, which has no U, and in our tests on such compounds so narrow a gap in r²SCAN+U was typically a seventh of HSE06's."]}, "run_times": {"this_property": ["r²SCAN+U single point with electric field gradients (24 atoms, 150 k-points, spin-polarised): 22 s on 16 vCPUs (Intel Xeon).", "r²SCAN+U single point (24 atoms, 150 k-points, spin-polarised): 35 s on 16 vCPUs (Intel Xeon).", "Together these used 15 vCPU-minutes."]}}